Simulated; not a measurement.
{"formula": "Ca3Co2O7", "space_group": "Cc", "property": "Bader charges", "method": {"name": "r²SCAN+U (U = 2.3 eV on Co), with Bader's analysis of the density", "program": "our DFT code", "known_error": "In our tests on over 100 crystals, our DFT code's and VASP's mean charges of an element differed by 0.01 e in the median, and by about 0.3 e at most, in perchlorates, where our DFT code's match a calculation with all the electrons."}, "notes": ["Sites are numbered by element in the order of the structure's list, and are given only where an element's atoms differ by 0.05 e or more.", "A Bader charge is not an oxidation state: in a salt it's usually smaller, and in an alloy it also counts how the atoms share the space.", "Our own script averages the atoms' charges, and gives any maximum of the density on a bond between two like atoms of a non-metal or metalloid to those atoms.", "The remaining notes are on the crystal's structure and ground state.", "In our tests on oxides, the gap in r²SCAN with a U missed measured ones by 0.5 eV on average, and was about as often too wide as too narrow.", "r²SCAN+U can choose the wrong magnetic order, or give one to a crystal that really has none."], "values": {"mean_charges_e": {"Ca": 1.59, "Co": 1.7, "O": -1.17}, "charges_of_unlike_sites_e": {"Co1": 1.66, "Co2": 1.74, "O1": -1.29, "O2": -1.26, "O3": -1.12, "O4": -1.13, "O5": -1.15, "O6": -1.12, "O7": -1.11}, "mean_basin_volumes_Å3": {"Ca": 11.3, "Co": 6.8, "O": 12.3}}, "structure": {"cell": {"a": 19.335, "b": 5.202, "c": 5.311, "beta": 89.87}, "sites": [["Ca", "4a", 0, 0.2483, 0], ["Ca", "4a", 0.127, 0.2534, 0.4961], ["Ca", "4a", 0.309, 0.2537, 0.5809], ["Co", "4a", 0.2142, 0.2494, 0.0355], ["Co", "4a", 0.4098, 0.2504, 0.034], ["O", "4a", 0.0092, 0.2093, 0.5355], ["O", "4a", 0.1175, 0.2941, 0.0374], ["O", "4a", 0.2012, 0.0376, 0.7432], ["O", "4a", 0.2278, 0.4597, 0.3319], ["O", "4a", 0.3094, 0.1836, 0.022], ["O", "4a", 0.3976, 0.4699, 0.3555], ["O", "4a", 0.4196, 0.0201, 0.7363]], "relaxed_in": "r²SCAN+U (U = 2.3 eV on Co)", "starting_structure": "a calculated one from the Materials Project"}, "ground_state": {"method": "r²SCAN+U", "program": "our DFT code", "energy_above_hull_meV_per_atom": 83, "magnetic_order": "antiferromagnetic"}, "run_times": {"this_property": ["Our DFT code, r²SCAN+U single point with Bader charges (48 atoms, 168 k-points, spin-polarised): 7.2 min on 32 vCPUs (AMD EPYC)."]}}